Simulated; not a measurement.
{"formula": "BaFeF6", "space_group": "I4/mmm", "property": "effective masses", "method": {"name": "r²SCAN+U without spin–orbit coupling or phonons, as the bare bands' conductivity masses, averaged over each edge's carriers at 300 K", "program": "The DFT code and BoltzTraP2 26.3.1", "known_error": "We have no test on magnets, whose masses depend strongly on the functional and the U."}, "notes": ["A carrier's mass is the harmonic mean over directions.", "The distance to the next band is the least at one k-point, among the states within 0.1 eV of the edge.", "A density-of-states mass is that of one band with both spins which would hold as many carriers.", "The moments are held in their order, which a real crystal may have lost at 300 K. Another order, even of nearly the same energy, can halve or double a heavy mass.", "Values are capped at 50 mₑ. A heavier mass is only rough, and the interpolation's noise can make it far too light.", "These masses can depend strongly on the U, and with the same U two codes differed by a quarter in one of our tests. Real carriers in such a crystal may hop as small polarons, which are left out.", "Coordinates of k are in the reciprocal axes of the conventional cell.", "The remaining notes are on the crystal's structure and ground state.", "In our tests on five chlorides and bromides, the gap in r²SCAN with a U was up to 1.5 eV too narrow. We have tested no fluoride, whose gap may be several eV too narrow.", "r²SCAN+U can choose the wrong magnetic order, or give one to a crystal that really has none.", "With a U, an order of the d orbitals can distort a crystal far more than it really does."], "caution": "Some of these results are doubtful; see the notes after them.", "structure": {"cell": {"a": 6.256, "c": 8.836}, "sites": [["Ba", "2a", 0, 0, 0], ["Fe", "2b", 0, 0, 0.5], ["F", "4e", 0, 0, 0.3002], ["F", "8h", 0.288, 0.288, 0]], "relaxed_in": "r²SCAN+U (U = 2.5 eV on Fe)", "starting_structure": "a calculated one from the Alexandria database"}, "values": {"electron_mass_mₑ": 1.7, "electron_masses_by_direction_mₑ": {"in the ab plane": 2.7, "along c": 1.0}, "electron_density_of_states_mass_mₑ": 1.6, "effective_density_of_conduction_states_at_300_K_per_cm3": 4.9e+19, "conduction_bottom_at": "Γ", "distance_to_the_next_conduction_band_of_its_spin_eV": "over 5", "distance_to_the_conduction_bottom_of_the_other_spin_eV": 2.01, "hole_mass_mₑ": 1.5, "hole_masses_by_direction_mₑ": {"in the ab plane": 1.0, "along c": "over 50"}, "hole_density_of_states_mass_mₑ": 4.5, "effective_density_of_valence_states_at_300_K_per_cm3": 2.4e+20, "valence_top_at": "zone-boundary point k = (0.5, 0, 0.5)", "distance_to_the_next_valence_band_of_its_spin_eV": 1.28, "distance_to_the_valence_top_of_the_other_spin_eV": 1.11}, "ground_state": {"method": "r²SCAN+U", "program": "dft", "energy_above_hull_meV_per_atom": 95, "magnetic_order": "ferromagnetic", "kind_of_order_is_decided_in_this_method": false}, "notes_on_the_results": {"notes": ["Electrons, whose edge lies at Γ: 2.71 mₑ in the ab plane and 1.02 along c, with a harmonic mean of 1.74. Their density-of-states mass, that of one band with both spins which would hold as many carriers as all their valleys do, is 1.56 mₑ. At the edge's own wavevector, the next band of its spin lies 6.20 eV higher. Among the states within 0.1 eV of the edge, that vertical distance is no smaller. The other spin's edge lies about 2.01 eV higher.", "Holes, whose edge lies at the zone-boundary point k = (0.5, 0, 0.5): 1.00 mₑ in the ab plane and 13000 along c, with a harmonic mean of 1.50. Their density-of-states mass, that of one band with both spins which would hold as many carriers as all their valleys do, is 4.47 mₑ. At the edge's own wavevector, the next band of its spin lies 1.40 eV lower. Among the states within 0.1 eV of the edge, that vertical distance falls to about 1.28 eV. The other spin's edge lies about 1.11 eV lower.", "The gap of these bands, 0.34 eV, is well under HSE06's, 1.79, but HSE06 can overstate the gaps of such compounds, so either may be the nearer.", "The real crystal may be a metal, without these band edges.", "The remaining notes are on the crystal's structure and ground state.", "The crystal's relaxation began in space group Fm-3m with 8 atoms in the primitive cell, and didn't keep that symmetry.", "The crystal lies 95 meV per atom above another structure of this formula, one built by analogy with a form of BaNiF₆, in space group C2/m.", "The magnetic order is undecided, since the lowest states are too close to rank with confidence."]}, "run_times": {"this_property": ["r²SCAN+U single point with band energies, 2 runs (8 atoms, 6×6×6 k-mesh, spin-polarised): 13 s (bands at 1 k-point) and 22 s (bands at 40 k-points) on 4 vCPUs (AMD EPYC).", "r²SCAN+U single point with band energies, 4 runs (8 atoms, 6×6×6 k-mesh, spin-polarised): from 8 s (bands at 243 k-points) to 14 s (bands at 320 k-points) on 16 vCPUs (AMD EPYC), summing to 46 s.", "BoltzTraP2, band interpolation and Boltzmann transport (8 atoms, 2 bands, 495 irreducible k-points): 5 s on 4 vCPUs (AMD EPYC).", "Together these used 15 vCPU-minutes."]}}